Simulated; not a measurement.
{"step": "SiH3CH3* → CH3* + SiH3*", "face": "MnP-type RhSi(011)", "about": "Part of a network of reactions for the thermal atomic layer deposition of RhSi on itself. The slab was cut from the crystal at rev-vdW-DF2's lattice (a = 5.570, b = 3.107, c = 6.393 Å), and is 7.0 Å thick, with its lowest 50% of atoms held and Si outermost. In rev-vdW-DF2 it had the lowest surface energy of 38 endings of 9 low-index faces that aren't polar, each in its smallest cell, at chemical potentials midway between those of the film's equilibria with its two neighbouring solids. In rev-vdW-DF2's tests of this slab with Cl, CO and an adatom, a finer k-mesh than the energies' moved an energy of adsorption by up to 0.02 eV (1.2%), and more held layers by 0.05 eV (3.8%), where the percentages are of those energies' mean size. The film is taken to be this form of the crystal, though it may grow in another, or be amorphous.", "method": "Plane-wave PAW DFT in our DFT code. rev-vdW-DF2 made the structures and vibrations, from starts that learned potentials proposed, and r²SCAN+rVV10, optB88-vdW and RPBE are single points on those structures. optB88-vdW is close kin to rev-vdW-DF2, so their agreement shows little, and RPBE has no dispersion, so it binds large fragments too weakly. A star marks what is adsorbed. Each fragment is alone in its cell on a clean face, where a film that grows is crowded and rough. Energies are electronic, with no zero-point energy unless they say so. The slab is Rh48Si48, with its lowest 48 atoms held, in a cell of 1.58 nm² by 25 Å, with a dipole correction. Its k-mesh is 2×2 shifted for structures and 2×2 shifted for energies, which are extrapolated from a Gaussian smearing of 0.2 eV. Each energy had a search for lower electronic states. rev-vdW-DF2's also tested for a magnet, and the other methods have spin only where it found one. Wavenumbers are with the slab held still, so by the reduced mass the stretch of a bond to one of its atoms is too low, by up to about half where that atom is much the lighter. Reactants and products are each at their lowest found, and apart, from runs that aren't among those timed here. For a metal complex that any cycle doses, a whole silane, H2, O2, O3 and N2O, that is only among the forms in which it lands from the gas. Free molecules and solids were relaxed in rev-vdW-DF2 too, in cells and meshes of their own, and each method has one cutoff for them and the slab. Atoms count as bonded within 1.22 times the sum of their covalent radii plus 0.1 Å, and hollows of different stacking aren't told apart.", "search": "The learned potential PET-MAD began 36 scans and 80 guesses with the bonds half made, and refined the lowest, which it also tried at 24 other places. Another learned potential climbed from 32 copies of the lowest tops. DFT tried 2 of the lowest paths, and a lower one may exist. Moves between sites and conformers are taken to be faster than the step. One calculator jumped between all these structures, which is the likely cause of any warning on its trajectory's energy.", "known_errors": ["Against 15 barriers of small molecules on Ru, Rh, Ir and NiAl, derived from measurements (three are those of functionals that match molecular beams, one of them RPBE), the mean absolute error was 0.41 eV (46% of the mean size) in rev-vdW-DF2, 0.50 (55%) in r²SCAN+rVV10, 0.35 (39%) in optB88-vdW and 0.16 (18%) in RPBE. On average rev-vdW-DF2 put the 7 from the gas 0.56 eV (77%) too low, the 5 splittings on the surface 0.29 eV (31%) too low and the 3 recombinations 0.28 eV (22%) too high. In rev-vdW-DF2, 29 differences between them of over 0.2 eV (0.87 on average) were 58% off, and 86% had the right sign. So rev-vdW-DF2 missed our pass mark (0.2 eV and 25%, with differences under 50% off and 85% right in sign). RPBE met it. Trends between faces are barely tested. No measured case had a halogen, a precursor or a large ligand, or was on Mo or a silicide.", "A random 162 steps were searched again on PET-MAD alone, about three times as hard and from another seed. In rev-vdW-DF2 its top was over 0.1 eV lower (about 14% of a typical barrier) in 24, and that much higher in 11. Only 10 of the lower ones were converged saddles that lead to the products, and those were at most 0.5 eV lower.", "As a test of the program alone, VASP made r²SCAN+rVV10 single points on the same structures for 1099 steps of smaller fragments without spin. Its barriers differed from our DFT code's by a mean 0.004 eV (0.6% of their mean size), and by at most 0.03."], "outcome": "The top is a saddle that was converged on DFT's forces, with a negative curvature along its mode. DFT relaxations from its two sides gave the structures before and after it. Those could stop at 0.05 eV/Å, so either may be a shelf and no true minimum.", "reaction_energy_eV": {"rev-vdW-DF2": -1.06, "r²SCAN+rVV10": -1.17, "optB88-vdW": -1.02, "RPBE": -0.95, "range": "0.22 eV, 21% of their mean size (0.15 eV without RPBE)", "signs": "agree"}, "in_rev-vdW-DF2": {"apart": {"SiH3CH3*": "Si to 1 Rh; H to 1 Rh", "CH3*": "C to 1 Si", "SiH3*": "Si to 2 Rh; H to 1 Rh"}, "along_the_path": {"before": {"eV_against_the_top_on_the_structures_mesh": -1.72, "parting_C1–Si5_Å": 1.87, "bonded": "no bond to the slab"}, "top": {"eV_against_the_top_on_the_structures_mesh": 0.0, "parting_C1–Si5_Å": 2.35, "bonded": "Si to 1 Si"}, "after": {"eV_against_the_top_on_the_structures_mesh": -2.33, "parting_C1–Si5_Å": 5.25, "bonded": "C to 1 Si; Si to 1 Si"}}, "at_the_top": {"bonds_to_the_slab_Å": {"Si5–Si(s)": [2.5]}, "own_bonds_Å": {"C1–H2": 1.09, "C1–H3": 1.09, "C1–H4": 1.09, "C1–Si5": 2.35, "Si5–H6": 1.53, "Si5–H7": 1.5, "Si5–H8": 1.5}, "bader_charge_e": -0.03, "bader_charges_e": {"C1": -0.34, "H2": 0.06, "H3": 0.07, "H4": 0.04, "Si5": 2.01, "H6": -0.59, "H7": -0.64, "H8": -0.64}, "work_function_eV": {"clean": 4.84, "with_it": 4.88}, "largest_move_of_a_slab_atom_Å": 0.22, "wavenumbers_cm-1": "483i 53 89 123 187 199 226 317 443 508 682 724 807 822 892 954 1280 1359 1926 2101 2125 2926 3106 3135", "structure_Å": "C1 0.00 0.00 1.77; H2 -0.16 1.02 1.43; H3 -0.36 -0.88 1.22; H4 0.71 -0.17 2.58; Si5 -2.19 0.04 2.63; H6 -3.71 0.16 2.77; H7 -1.75 1.21 3.46; H8 -1.96 -1.28 3.28; Si(s) -2.81 0.30 0.22"}}, "notes": ["In RPBE the reactant lies above the free molecule at this structure, so that method's rates here mean little."], "run_times": ["a search for a fragment's poses with the learned potential PET-MAD (104 atoms): 218 s on 16 vCPUs (AMD EPYC).", "a search for a step's saddles with the learned potential PET-MAD (104 atoms): 3,541 s on 16 vCPUs (AMD EPYC).", "rev-vdW-DF2 search for a saddle and its ends in our DFT code, with the learned potential PET-MAD choosing the steps, 2 runs (104 atoms): 629 to 1,390 s each on 16 vCPUs (AMD EPYC).", "rev-vdW-DF2 relaxation of a slab in our DFT code (96 atoms): 34 s on 16 vCPUs (AMD EPYC).", "rev-vdW-DF2 single point on a slab in our DFT code, with a search for lower electronic states, 3 runs (96 to 104 atoms): 30 to 352 s each on 16 vCPUs (AMD EPYC, Intel Xeon).", "r²SCAN+rVV10 single point on a slab in our DFT code, with a search for lower electronic states, 2 runs (96 to 104 atoms): 138 to 226 s each on 16 vCPUs (AMD EPYC).", "optB88-vdW single point on a slab in our DFT code, with a search for lower electronic states, 2 runs (96 to 104 atoms): 26 to 34 s each on 16 vCPUs (AMD EPYC).", "RPBE single point on a slab in our DFT code, with a search for lower electronic states, 2 runs (96 to 104 atoms): 19 to 25 s each on 16 vCPUs (AMD EPYC).", "searches for saddles and their ends with a learned potential, and not DFT (104 atoms): 10 s on one shared H100.", "rev-vdW-DF2 force constants of an adsorbate by finite differences in our DFT code, 2 runs (104 atoms): 600 to 671 s each on 16 vCPUs (AMD EPYC, Intel Xeon)."]}